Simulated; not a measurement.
{"formula": "NaS2", "space_group": "I-42d", "property": "surface energy and band edges", "of": {"face": "(1 1 0)", "termination": "S, with 2 S at 0.13 Å beneath it as cut"}, "method": {"name": "r²SCAN on a slab, with HSE06 for the band edges that are marked so", "program": "dft", "known_error": "In our tests on ten faces, ionisation energies were on average 0.4 eV off in HSE06 and 0.8 in r²SCAN, and up to 1.1 and 1.7 too low (MgO), and seven faces' affinities 0.3 and 0.4 eV off on average, and up to 0.9 and 1.2; the surface energy is untested."}, "notes": ["The band edges are the crystal's own, and leave out the face's states in the gap.", "The cut parts a slightly buckled plane of atoms, and a face that ends in the whole plane can have very different values.", "The cut breaks 20.1 Na–S (2.83 to 3.53 Å) bonds per nm², for the two new faces together.", "The slab is bare and stoichiometric. A learned potential (PET-OMat) chose its cut and starting positions, from which r²SCAN relaxed it, with its middle held. A reconstruction may have been missed.", "The remaining notes are on the crystal's structure and ground state.", "The gap in r²SCAN is typically 20 to 30% too narrow, by our tests."], "structure": {"cell": {"a": 9.622, "c": 11.714}, "sites": [["Na", "8c", 0, 0, 0.1747], ["Na", "8d", 0.2708, 0.25, 0.125], ["S", "16e", 0.0325, 0.2531, 0.2968], ["S", "16e", 0.1171, 0.6468, 0.6483]], "relaxed_in": "r²SCAN", "starting_structure": "a measured one from the Crystallography Open Database", "slab": {"atoms": 72, "thickness_A": 20.4, "surface_cell": {"a": 8.98, "b": 8.98, "gamma": 98.6}}}, "values": {"surface_energy_J_per_m2": 0.32, "ionisation_energy_eV": 6.02, "electron_affinity_eV": 3.74, "ionisation_energy_hse06_eV": 6.52, "electron_affinity_hse06_eV": 3.42, "gap_at_face_eV": 1.86, "filled_surface_states_above_valence_top_eV": 0.42, "tensile_surface_stress_averaged_over_directions_N_per_m": 0.0, "outer_atoms_move_out_from_slab_middle_A": {"S": 0.03}}, "ground_state": {"method": "r²SCAN", "program": "dft", "energy_above_hull_meV_per_atom": 0, "magnetic_order": "none"}, "run_times": {"this_property": ["The learned potential PET-OMat, first guess at the structure, which DFT may not use (24 atoms): 10 s on 4 vCPUs (AMD EPYC).", "The learned potential PET-OMat, screening and relaxations of candidate slabs, 4 runs (at most 128 atoms): from 2.0 min (1 face) to 8.6 min (13 faces) on 16 vCPUs (AMD EPYC), summing to 15 min.", "r²SCAN relaxation in a fixed cell, 3 runs (48 atoms, 4 k-points, cell with vacuum): from 49 s (5 steps) to 57 s (6 steps) on 4 vCPUs, summing to 2.6 min.", "r²SCAN relaxation in a fixed cell (72 atoms, 4 k-points, cell with vacuum, 7 steps): 2.1 min on 16 vCPUs (Intel Xeon).", "r²SCAN single point, 2 runs (48 atoms, 9 k-points, cell with vacuum): 14 to 15 s each on 16 vCPUs (AMD EPYC).", "r²SCAN single point, 4 runs: from 21 s (24 atoms, 45 k-points) to 76 s (48 atoms, 9 k-points, cell with vacuum) on 4 vCPUs, summing to 2.5 min.", "r²SCAN single point (72 atoms, 6 k-points, cell with vacuum): 4 s on one H100 GPU.", "r²SCAN relaxation in a fixed cell, 4 runs (4 k-points, cell with vacuum): from 28 s (72 atoms, 6 steps) to 1.7 min (120 atoms, 6 steps) on 16 vCPUs (AMD EPYC), summing to 3.1 min.", "r²SCAN single point, 15 runs: from 13 s (48 atoms, 4 k-points, cell with vacuum) to 4.3 min (120 atoms, 28 k-points, cell with vacuum) on 16 vCPUs (AMD EPYC), summing to 20 min.", "r²SCAN single point, 3 runs: from 19 s (24 atoms, 36 k-points) to 36 s (48 atoms, 4 k-points, cell with vacuum) on 4 vCPUs (AMD EPYC), summing to 84 s.", "r²SCAN single point with band energies, 4 runs (cell with vacuum): from 32 s (72 atoms, 9 k-points, bands at 8 k-points) to 3.2 min (120 atoms, 6 k-points, bands at 17 k-points) on 16 vCPUs (AMD EPYC), summing to 5.5 min.", "r²SCAN single point with band energies (24 atoms, 16 k-points, bands at 1 k-point): 11 s on 4 vCPUs (AMD EPYC).", "HSE06 single point with band energies (24 atoms, 16 k-points, bands at 5 k-points): 42 s on 16 vCPUs (AMD EPYC).", "HSE06 single point, 4 runs (cell with vacuum): from 55 s (48 atoms, 4 k-points) to 79 s (72 atoms, 2 k-points) on 16 vCPUs (AMD EPYC), summing to 4.6 min.", "Together these used 14 vCPU-hours and 4 s of an H100.", "These runs were for 7 cuts of its faces together."]}}